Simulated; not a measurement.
{"formula": "Zr5Ge2Te", "space_group": "I4/mcm", "property": "optical response and colour of a metal", "method": {"name": "r²SCAN", "program": "dft", "known_error": "In our tests on 21 metals, its reflectance near 633 nm missed the measured one by 4 percentage points in the median, but by 19 to 28 in copper, TiN and AuAl₂, and in an earlier test by 38 in VN."}, "notes": ["The spectrum is that of independent particles, without local fields or spin–orbit coupling. The free electrons' damping isn't calculated, but taken as 0.1 eV. The transitions between bands are smeared by 0.1 eV, and their lifetimes, which would smooth peaks and dips, are left out.", "A reflectance is a flat surface's at normal incidence, and the colour is that of its mirror reflection in daylight. They and ε are means over polarisations. The film is free-standing and has that mean ε, and the sunlight is AM1.5G. The sphere is far smaller than the wavelength, and a value for a range is a mean over photon energy.", "The lowest plasmon is taken as the first energy at which ε₁ rises through zero with an ε₂ under 2, or under 5 if that zero is sharp. The strongest peak of energy loss can lie far higher. Over 8 eV ε₁ often grazes zero, so the plasmon can be many eV wide, and another zero could have counted. Its energy hasn't been tested against measurement."], "structure": {"cell": {"a": 7.113, "c": 12.969}, "sites": [["Zr", "4c", 0, 0, 0], ["Zr", "16l", 0.1608, 0.6608, 0.1461], ["Ge", "8h", 0.3627, 0.8627, 0], ["Te", "4a", 0, 0, 0.25]], "relaxed_in": "r²SCAN", "starting_structure": "a guess, made by putting other elements into another crystal's structure, and relaxing or resizing it with learned potentials"}, "values": {"unscreened_plasma_energy_of_free_electrons_eV": 2.51, "least_unscreened_plasma_energy_over_polarisations_eV": 2.26, "polarisation_of_plasmon_and_onset": "across c", "lowest_plasmon_eV": 17.56, "interband_onset_eV": null, "reflectance_percent": {"450 nm": 46, "550 nm": 46, "633 nm": 50, "650 nm": 50}, "permittivity_at_633_nm": {"ε1": 3.1, "ε2": 18}, "interband_ε2": {"0.5 eV": 69, "0.75 eV": 31, "1 eV": 29, "1.25 eV": 26, "1.5 eV": 22, "2 eV": 18, "3 eV": 12, "5 eV": 12}, "colour_CIELAB": {"L*": 74, "a*": 3, "b*": 2, "C*": 4}, "sunlight_absorbed_by_an_opaque_piece_percent": 48, "daylight_through_a_10_nm_film_percent": 28, "width_of_hyperbolic_range_eV": 0.0, "absorption_of_a_small_sphere_in_water_um2_per_um3": {"400 to 700 nm": 15, "700 to 1350 nm": 5.6}, "mean_interband_ε2_from_800_to_2500_nm": 32}, "ground_state": {"method": "r²SCAN", "program": "dft", "energy_above_hull_meV_per_atom": 0, "magnetic_order": "none"}, "notes_on_the_results": {"notes": ["The free electrons' plasma energy is 2.51 eV (2.6 across c and 2.3 along c). The plasmon is given for light polarised across c, where the crystal conducts best. That polarisation's ε₁ first rises through zero at 0.88 eV, but with an ε₂ of 31 that is too damped to count as a plasmon. The lowest zero that is sharp, or has little loss, is the plasmon at 17.56 eV.", "For light polarised across c, the ε₂ of the transitions between bands is already over 1 at 0.3 eV, the lowest energy that is looked at, so no onset is given. A clear window, in which it stays under 1 just above the plasmon, is looked for only where the plasmon lies under 5 eV.", "The absorption of a small sphere of it in water has no strong, clear peak between 0.5 and 5 eV, but rises to 39 μm² per μm³ by 5 eV. The sphere's plasmon needs ε₁ near −3.5 and a small ε₂.", "From 5.18 eV to 5.82 eV, ε₁ is negative for one polarisation and positive for another, and that is the widest of several such stretches. But to count as hyperbolic it has to be larger in size than ε₂ in both, and no such range is 0.05 eV wide. Within that stretch it comes nearest at 5.53 eV, where ε is −0.79 + 10i across c and 0.75 + 8.8i along c."]}, "run_times": {"this_property": ["r²SCAN single point with independent-particle optics (16 atoms, 200 k-points, 100-point k-mesh for the optics, 249 bands, k·p interpolation between the k-points): 2.3 min on 4 vCPUs (AMD EPYC)."]}}